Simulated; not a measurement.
{"formula": "Ti2Mn4Zn3C3", "space_group": "C2/c", "property": "orbital make-up of the electronic states", "method": {"name": "r²SCAN, with Löwdin's projections of the states", "program": "our DFT code", "known_error": "In our tests on 61 crystals, our DFT code and VASP agreed within 0.05 eV on a centre and 1 point on a share nine times in ten, but another choice of orbitals often changes a share by 10 to 60% of itself, and typically moves a centre by 0.1 eV, or by 0.3 for an early metal's d and 0.7 for a metal's p."}, "notes": ["Our DFT code projects the states on free atoms' orbitals, made orthogonal by Löwdin's method, and our own script averages over energy, so counts and shares are approximate.", "A shell's centre is the mean energy of the middle 80% of its filled states, over all its element's atoms, and its marks are the means around their 10% and 90% points. Its count includes its share of the bonds, so a formally empty shell has one too.", "In our tests against measurement (in arXiv:1505.05245 and arXiv:2007.11150), r²SCAN put the d states of Zn and Cd 1.6 to 3.2 eV too high.", "Energies are from the Fermi level, and states are counted down to −12 eV, or −17 for Ti 3d, Zn 3d and C 2p. A shell may have gaps between its marks, so its centre is a mean and needn't be a level. Weight in a distant band can pull a mark far out, and the centre too.", "Densities of states are of both spins, and are converged to about 5%, except beside narrow peaks and in dips. Those at the Fermi level are averaged over about 0.1 eV, so beside a steep edge they take in its tail.", "The rest of the states lies in shells that aren't named, such as most elements' outer s, or in no orbital, as between the atoms. Most metals' empty p shells aren't projected on, so their neighbours' counts and shares take in part of that weight.", "The remaining notes are on the crystal's structure and ground state.", "r²SCAN can give a metal moments that are too large, or that the real one lacks, and can choose the wrong order."], "caution": "The crystal's structure or ground state is in some doubt; see the notes after the results.", "structure": {"cell": {"a": 8.873, "b": 5.068, "c": 13.166, "beta": 103.16}, "sites": [["Ti", "8f", 0.0498, 0.0828, 0.9021], ["Mn", "8f", 0.1118, 0.4164, 0.0826], ["Mn", "8f", 0.2223, 0.4171, 0.4174], ["Zn", "4e", 0, 0.468, 0.25], ["Zn", "8f", 0.2239, 0.139, 0.2503], ["C", "4c", 0.25, 0.25, 0], ["C", "8f", 0.0821, 0.2466, 0.5]], "relaxed_in": "r²SCAN", "starting_structure": "a calculated one from the Open Quantum Materials Database"}, "values": {"filled_shells": {"Ti 3d": {"electrons_per_atom": 2.9, "centre_eV": -2.55, "lower_mark_eV": -7.1, "upper_mark_eV": -0.5}, "Mn 3d": {"electrons_per_atom": 5.7, "centre_eV": -2.95, "lower_mark_eV": -5.5, "upper_mark_eV": -0.9}, "Zn 3d": {"electrons_per_atom": 9.9, "centre_eV": -7.52, "lower_mark_eV": -8.0, "upper_mark_eV": -7.1}, "C 2p": {"electrons_per_atom": 3.5, "centre_eV": -4.35, "lower_mark_eV": -6.3, "upper_mark_eV": -1.5}}, "states_at_the_fermi_level_per_eV_per_atom": 0.33, "mean_states_per_eV_per_atom_in_ranges_from_the_fermi_level": {"−1.5 to 0 eV": 0.53, "−0.3 to 0 eV": 0.29, "0 to 0.3 eV": 0.66, "0 to 1.5 eV": 0.55}, "shares_at_the_fermi_level_percent": {"Mn 3d": 47, "Ti 3d": 36, "C 2p": 2, "Zn 3d": 1, "the rest": 14}, "states_at_the_fermi_level_per_eV_per_atom_of_its_element": {"Ti 3d": 0.7, "Mn 3d": 0.47, "Zn 3d": 0.008, "C 2p": 0.032}}, "ground_state": {"method": "r²SCAN", "program": "our DFT code", "energy_above_hull_meV_per_atom": 108, "magnetic_order": "antiferromagnetic", "kind_of_order_is_decided_in_this_method": false}, "notes_on_the_results": {"notes": ["Within 1.5 eV of the Fermi level the density of states, per eV and atom and averaged over about 0.1 eV, is highest (0.73) at −0.75 eV. Within 1.5 eV of the Fermi level it is lowest (0.24) at −0.10 eV.", "The remaining notes are on the crystal's structure and ground state.", "The magnetic order is undecided, since the lowest states are too close to rank with confidence."]}, "run_times": {"this_property": ["Our DFT code, r²SCAN single point with density of states (24 atoms, 8×8×8 k-mesh, 15×15×15 k-mesh for the density of states, spin-polarised): 13 min on 16 vCPUs (AMD EPYC)."]}}